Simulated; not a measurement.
{"material": "Ce(001) on Ti-ended Ti₅Si₃(10−11) (Mn₅Si₃ structure)", "family": "metal films on silicides and a germanide", "design": {"metal": "Ce(001)", "substrate": "Ti5Si3(10-11):Ti"}, "interface": "Ce(001) on Ti-ended Ti₅Si₃(10−11) (Mn₅Si₃ structure)", "metal_structure": "fcc", "model": "A clean film on a clean face, at 0 K. It is strained to a common cell with at least six of its atoms to a layer, and never to a smaller one or a multiple of that, even where the two lattices match, so it usually meets the face at many different sites. The work of adhesion is the work to part them, or twice the metal's surface energy if that is less. The contact angle follows from it by the Young–Dupré equation.", "method": "r²SCAN+rVV10 with PAW at 450 eV, in the DFT code. The learned potential PET-MAD searched for the face's reconstruction and the film's placing, and DFT relaxed the lowest that it found, with the ceramic's lower half held and the film's outer layers rigid. There is no dipole correction. Each material's crystal and surface energy, and an insulator's band edges, were calculated once beforehand, and aren't among this design's timed runs.", "check_against_measurements": {"summary": "No measurement of wetting was found for these crystals, so the values are unchecked. On insulating oxides and halides, the same method's changes were 0.73 J/m² off, against 0.84 for predicting none.", "properties": {}}, "warnings": ["This face's ending names its highest atoms, or an ionic crystal's highest cation, which needn't make up its whole outer plane.", "To fit the cell, the film is strained by over 7% in one direction, far more than a thick film would hold. The work to part is that strained film's, while the metal's surface energy, which sets the contact angle and caps the work of adhesion, is the unstrained one."], "caution": "Some of these results are doubtful; see the notes after them.", "work_of_adhesion_J_per_m2": 2.91, "work_to_part_J_per_m2": 2.91, "work_to_part_before_sides_relax_J_per_m2": 3.34, "work_to_part_by_PET_MAD_J_per_m2": 2.62, "given_back_as_sides_relax_J_per_m2": {"film": 0.37, "ceramic": 0.06}, "contact_angle_degrees": 7, "metal_surface_energy_J_per_m2": 1.46, "ceramic_surface_energy_mean_of_both_faces_J_per_m2": 2.6, "first_layer_above_highest_ceramic_atom_angstrom": 1.91, "first_layer_to_nearest_ceramic_atom": {"Ce–Ti": {"least_angstrom": 2.79, "mean_angstrom": 3.04, "film_atoms": 6, "film_atoms_near_the_least": 5, "near_means_within_angstrom": 0.35}, "Ce–Si": {"least_angstrom": 2.91, "mean_angstrom": 3.2, "film_atoms": 6, "film_atoms_near_the_least": 4, "near_means_within_angstrom": 0.35}}, "in_the_top_angstrom_of_a_cell_of_the_bare_face": "5 Ti and 2 Si", "area_angstrom2": 61.0, "film_principal_strains": [0.0363, -0.0806], "angle_as_laid_between_film_shortest_in_plane_bond_and_face_shortest_repeat_degrees": 23.8, "k_mesh": [4, 3, 1], "crystals": ["Ti₅Si₃ is indexed in P63/mcm, with a = 7.432 Å, c = 5.100 Å, as DFT relaxed it. It started from the Crystallography Open Database's entry 1541130, which PET-MAD relaxed first."], "structure_relaxed_by_PET_MAD": {"cell_angstrom": [[3.064, -6.771, 0.0], [9.014, 0.0, 0.0], [0.0, 0.0, 31.378]], "elements": ["Ti", "Ti", "Si", "Ti", "Ti", "Si", "Ti", "Si", "Ti", "Ti", "Si", "Ti", "Ti", "Si", "Ti", "Si", "Ti", "Ti", "Si", "Ti", "Ti", "Si", "Ti", "Si", "Ti", "Ti", "Si", "Ti", "Ti", "Si", "Ti", "Si", "Ti", "Ti", "Si", "Ti", "Ti", "Si", "Ti", "Si", "Ti", "Ti", "Si", "Ti", "Ti", "Si", "Ti", "Si", "Ce", "Ce", "Ce", "Ce", "Ce", "Ce", "Ce", "Ce", "Ce", "Ce", "Ce", "Ce", "Ce", "Ce", "Ce", "Ce", "Ce", "Ce", "Ce", "Ce", "Ce", "Ce", "Ce", "Ce"], "positions_angstrom": [[5.423, -2.682, 16.666], [10.19, -2.744, 16.425], [5.206, -0.105, 16.361], [7.812, -0.571, 16.277], [3.302, -4.635, 15.744], [1.386, -0.241, 15.957], [6.339, -5.25, 15.627], [7.729, -3.064, 15.431], [3.329, -1.556, 14.815], [9.361, -4.976, 14.868], [4.934, -3.466, 14.199], [6.32, -1.214, 14.215], [9.353, -1.884, 13.844], [11.294, -6.262, 13.851], [4.874, -5.969, 13.547], [7.463, -6.356, 13.443], [2.577, -3.913, 12.867], [7.155, -3.902, 12.848], [2.284, -1.437, 12.265], [4.874, -1.842, 12.164], [9.404, -5.927, 11.837], [7.455, -1.572, 11.85], [3.424, -6.595, 11.511], [4.812, -4.371, 11.446], [9.413, -2.878, 10.842], [6.439, -6.263, 10.842], [11.032, -4.78, 10.234], [3.399, -2.539, 10.189], [6.466, -3.212, 9.853], [5.32, -0.794, 9.799], [7.926, -0.532, 9.484], [1.508, -0.913, 9.426], [8.724, -5.225, 8.8], [4.256, -5.201, 8.846], [8.352, -2.794, 8.15], [1.94, -3.182, 8.166], [3.4, -0.475, 7.784], [4.575, -2.839, 7.892], [6.465, -1.081, 7.456], [10.98, -5.676, 7.441], [6.48, -4.231, 6.953], [0.543, -0.859, 6.923], [8.089, -6.082, 6.247], [9.526, -3.978, 6.05], [3.708, -4.45, 6.084], [2.51, -2.214, 5.814], [5.021, -1.872, 5.5], [7.685, -2.334, 5.65], [12.447, -7.706, 18.766], [10.83, -4.939, 18.584], [10.929, -11.037, 18.142], [18.059, -7.624, 19.162], [14.059, -5.122, 18.625], [15.298, -8.182, 18.192], [12.803, -9.818, 20.661], [10.333, -7.91, 21.514], [7.834, -5.63, 20.567], [17.198, -10.048, 20.7], [14.633, -7.597, 21.2], [12.08, -5.305, 21.048], [12.572, -7.762, 23.568], [10.048, -5.505, 23.568], [10.588, -10.019, 23.568], [17.078, -7.762, 23.568], [14.555, -5.505, 23.568], [15.095, -10.019, 23.568], [12.842, -10.019, 25.878], [10.318, -7.762, 25.878], [7.795, -5.505, 25.878], [17.349, -10.019, 25.878], [14.825, -7.762, 25.878], [12.302, -5.505, 25.878]]}, "structure_relaxed_by_DFT": {"cell_angstrom": [[3.064, -6.771, 0.0], [9.014, 0.0, 0.0], [0.0, 0.0, 31.378]], "elements": ["Ti", "Ti", "Si", "Ti", "Ti", "Si", "Ti", "Si", "Ti", "Ti", "Si", "Ti", "Ti", "Si", "Ti", "Si", "Ti", "Ti", "Si", "Ti", "Ti", "Si", "Ti", "Si", "Ti", "Ti", "Si", "Ti", "Ti", "Si", "Ti", "Si", "Ti", "Ti", "Si", "Ti", "Ti", "Si", "Ti", "Si", "Ti", "Ti", "Si", "Ti", "Ti", "Si", "Ti", "Si", "Ce", "Ce", "Ce", "Ce", "Ce", "Ce", "Ce", "Ce", "Ce", "Ce", "Ce", "Ce", "Ce", "Ce", "Ce", "Ce", "Ce", "Ce", "Ce", "Ce", "Ce", "Ce", "Ce", "Ce"], "positions_angstrom": [[5.386, -2.725, 16.644], [10.206, -2.796, 16.371], [5.193, -0.123, 16.343], [7.785, -0.546, 16.267], [3.304, -4.685, 15.729], [1.389, -0.283, 15.933], [6.324, -5.252, 15.599], [7.732, -3.054, 15.441], [3.304, -1.577, 14.758], [9.332, -4.985, 14.833], [4.907, -3.479, 14.17], [6.312, -1.226, 14.206], [9.332, -1.891, 13.804], [11.285, -6.263, 13.835], [4.865, -5.983, 13.525], [7.452, -6.36, 13.429], [2.565, -3.92, 12.843], [7.14, -3.903, 12.847], [2.274, -1.444, 12.251], [4.866, -1.845, 12.157], [9.407, -5.93, 11.839], [7.449, -1.58, 11.844], [3.414, -6.598, 11.501], [4.818, -4.371, 11.45], [9.413, -2.878, 10.842], [6.439, -6.263, 10.842], [11.032, -4.78, 10.234], [3.399, -2.539, 10.189], [6.466, -3.212, 9.853], [5.32, -0.794, 9.799], [7.926, -0.532, 9.484], [1.508, -0.913, 9.426], [8.724, -5.225, 8.8], [4.256, -5.201, 8.846], [8.352, -2.794, 8.15], [1.94, -3.182, 8.166], [3.4, -0.475, 7.784], [4.575, -2.839, 7.892], [6.465, -1.081, 7.456], [10.98, -5.676, 7.441], [6.48, -4.231, 6.953], [0.543, -0.859, 6.923], [8.089, -6.082, 6.247], [9.526, -3.978, 6.05], [3.708, -4.45, 6.084], [2.51, -2.214, 5.814], [5.021, -1.872, 5.5], [7.685, -2.334, 5.65], [12.287, -7.755, 18.622], [10.724, -4.794, 18.614], [10.805, -11.087, 18.149], [17.845, -7.627, 19.272], [13.977, -5.162, 18.542], [15.296, -8.066, 18.122], [12.934, -9.786, 20.53], [10.348, -8.026, 21.524], [7.854, -5.5, 20.664], [17.076, -10.262, 20.702], [14.761, -7.835, 21.282], [12.034, -5.539, 21.183], [12.754, -8.029, 23.54], [10.231, -5.772, 23.54], [10.771, -10.286, 23.54], [17.261, -8.029, 23.54], [14.738, -5.772, 23.54], [15.278, -10.286, 23.54], [13.024, -10.286, 25.85], [10.501, -8.029, 25.85], [7.977, -5.772, 25.85], [17.531, -10.286, 25.85], [15.008, -8.029, 25.85], [12.484, -5.772, 25.85]]}, "notes_on_the_results": {"warnings": ["The first layer's atoms have moved sideways against one another by 1.0 Å in rms, so that layer has turned or rearranged under the rest of the film, and the results are for that structure. In PET-MAD this placing takes 2.62 J/m² to part, against a median of 2.54 for all 16.", "Relaxed from where they part, the two sides would give 3.07 J/m². The work to part is less, since a side lies lower when it's relaxed as it was first made."]}, "run_times": ["search of a film's placings with PET-MAD (72 atoms): 91 s on 16 vCPUs (AMD EPYC).", "r²SCAN+rVV10 relaxation of a slab, 3 runs (24 to 72 atoms): 2,592 to 3,530 s each on 16 vCPUs (AMD EPYC, Intel Xeon).", "r²SCAN+rVV10 relaxation of a slab, 2 runs (48 atoms): 73 to 154 s each on 16 vCPUs (AMD EPYC, Intel Xeon)."]}